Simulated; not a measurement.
{"formula": "Ag3InTiS4", "space_group": "P-43m", "property": "Bader charges", "method": {"name": "r²SCAN+rVV10, with Bader's analysis of the density", "program": "our DFT code", "known_error": "In our tests on over 100 crystals, our DFT code's and VASP's mean charges of an element differed by 0.01 e in the median, and by about 0.3 e at most, in perchlorates, where our DFT code's match a calculation with all the electrons."}, "notes": ["A Bader charge is not an oxidation state: in a salt it's usually smaller, and in an alloy it also counts how the atoms share the space.", "Our own script averages the atoms' charges, and gives any maximum of the density on a bond between two like atoms of a non-metal or metalloid to those atoms.", "The remaining notes are on the crystal's structure and ground state.", "r²SCAN+rVV10 puts Cu's and Ag's filled d levels too high, so such a compound's gap is typically 0.6 to 1.1 eV too narrow, and can close."], "structure": {"cell": {"a": 6.078}, "sites": [["Ag", "3c", 0, 0.5, 0.5], ["In", "1a", 0, 0, 0], ["Ti", "1b", 0.5, 0.5, 0.5], ["S", "4e", 0.2812, 0.2812, 0.2812]], "relaxed_in": "r²SCAN+rVV10", "starting_structure": "a calculated one from the Open Quantum Materials Database"}, "values": {"mean_charges_e": {"Ag": 0.38, "In": 0.78, "Ti": 1.7, "S": -0.91}, "mean_basin_volumes_Å3": {"Ag": 23.0, "In": 32.8, "Ti": 9.9, "S": 28.2}}, "ground_state": {"method": "r²SCAN+rVV10", "program": "our DFT code", "energy_above_hull_meV_per_atom": 172, "magnetic_order": "none"}, "run_times": {"this_property": ["Our DFT code, r²SCAN+rVV10 single point with Bader charges (9 atoms, 256 k-points): 18 s on 4 vCPUs (AMD EPYC)."]}}